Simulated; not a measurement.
{"material": "amorphous Zr₈₈Ti₁₂ oxide", "family": "optical oxide films and glasses", "design": {"base": "Zr", "second": "Ti", "second_percent": 12, "third": null, "third_percent": 0, "fourth": null, "fourth_percent": 0}, "nominal_atomic_percent": {"O": 66.67, "Ti": 4.0, "Zr": 29.33}, "method": "The learned potential PET-MAD-S 1.6 cooled 6 melts of about 99 atoms (starting temperature 3500 to 4000 K) at 78 to 240 K/ps, with its pressure corrected to DFT's, to 45% of their starting temperature, and then to 300 K in a few ps. r²SCAN+rVV10 then relaxed each glass's atoms and volume at 0 K. Springs kept the hot anions from pairing. So fast a quench leaves more disorder than a real glass has, and the composition may really crystallise or unmix. VASP then calculated the cells in r²SCAN+rVV10 at one k-point, without spin. A cell counts as relaxed if no force is over 0.15 eV/Å. A learned potential proposes how the ions follow a strain or a field, and directions in which it slides are pinned. That can leave one cell's modulus a fifth too high. The moduli are Voigt's averages, an upper bound. Neighbours are counted within 1.32 times the cation's usual distance to its three nearest anions, and their means are over the cations. The mean bond length averages each kind of bond's median. The formation energy is from the elements' crystals and molecules, whose runs had their own cutoff and k-meshes, with no correction. The electrons' responses are plain r²SCAN's. The spectrum is of independent electrons on a finer mesh, with the empty bands raised by HSE06's shift. Tauc's line is fitted where α is 30,000 to 200,000 per cm, and no gap is given where it ends well below the cells' lowest transitions. The index is at 633 nm, from ε∞ in a finite field, with that spectrum's dispersion.", "check_against_measurements": {"summary": "Against measurements on dense films and bulk glasses of oxides and oxynitrides, this method's mean error, and its root-mean-square error in a change, were: density 1% low and 5% (45 cases); Young's modulus 18% low and 21% (29 cases); index 1% high and 3% (34 cases); dielectric constant κ 3% low and 37% (76 cases); Tauc gap 13% low and 23% (31 cases, and 1 with no value). Over amorphous materials of all sorts, they were 1% high and 2% for 50 bond lengths, and 1% high and 13% for 53 coordination numbers. No formation energy or thermal conductivity was compared.", "properties": {"density": {"bar": "met", "least_change_taken_as_resolved": "12%"}, "Young's modulus": {"bar": "missed, with an error in a change of 21% (23% among films), against a bar of 11% and 64% for predicting no change", "least_change_taken_as_resolved": "26%"}, "refractive index": {"bar": "missed, with an error in a change of 4.1% among films, against a bar of 3.5% and 19% for predicting no change", "least_change_taken_as_resolved": "7%"}, "dielectric constant κ": {"bar": "missed, with an error in a change of 37% (45% among films), against a bar of 15% and 90% for predicting no change", "least_change_taken_as_resolved": "57%"}, "Tauc gap": {"bar": "missed, with an error in a change of 23%, against a bar of 9% and 39% for predicting no change", "least_change_taken_as_resolved": "26%"}, "mean bond length": {"bar": "missed, with an error in a change of 2.7% among films, against a bar of 2% and 22% for predicting no change", "least_change_taken_as_resolved": "4%"}, "mean coordination number": {"bar": "missed, with an error in a change of 13% (15% among films), against a bar of 10% and 69% for predicting no change", "least_change_taken_as_resolved": "17%"}}}, "known_limit": "In the comparison with measurements, five of nine films with much La or Zr had a calculated κ of 1.6 to 1.8 times the measured one, though two of LaLuO₃ had a third too little. So a rise in κ that comes from adding either may not be real.", "density_g_per_cm3": {"mean": 5.298, "standard_error": 0.079, "cells": 6}, "youngs_modulus_gpa": {"mean": 140.558, "standard_error": 6.821, "cells": 6}, "refractive_index": {"mean": 2.218, "standard_error": 0.026, "cells": 4}, "static_dielectric_constant": {"mean": 24.279, "standard_error": 1.882, "cells": 4}, "tauc_gap_ev": {"mean": 4.465, "standard_error": 0.077, "cells": 4}, "mean_coordination": {"mean": 6.429, "standard_error": 0.101, "cells": 6}, "mean_bond_length_angstrom": {"mean": 2.114, "standard_error": 0.006, "cells": 6}, "formation_energy_ev_per_atom": {"mean": -3.617, "standard_error": 0.006, "cells": 6}, "reuss_lower_bound_on_youngs_modulus_gpa": 126.015, "neighbours": {"O": {"Ti": {"number": 0.328, "median_distance_angstrom": 1.92}, "Zr": {"number": 2.886, "median_distance_angstrom": 2.136}}, "Ti": {"O": {"number": 5.417, "median_distance_angstrom": 1.92}}, "Zr": {"O": {"number": 6.569, "median_distance_angstrom": 2.136}}}, "spectrum": {"note": "Near and below the gap it includes the defect states that so fast a quench leaves.", "photon_energy_ev": [3.5, 4.0, 4.5, 5.0, 5.5, 6.0, 6.5, 7.0, 7.5], "epsilon_2": [0.0, 0.0, 0.02, 0.352, 1.137, 2.194, 3.598, 4.985, 5.856]}, "notes_on_the_results": {"remarks": ["1 of the 6 melts showed Bragg peaks at first, and ended amorphous only when cooled again, faster.", "HSE06's highest filled and lowest empty levels at Γ, which may be a defect's, lie 4.49, 4.79, 4.32, 4.69 eV apart in the cells. It puts the six levels on each side of the gap 1.21 eV further apart, on average, than r²SCAN does.", "Tauc's line is fitted to the cells' mean r²SCAN spectrum of independent electrons, raised by that much, where α is 30,000 to 200,000 cm⁻¹. α first reaches 10,000 cm⁻¹ at 4.75 eV and 100,000 cm⁻¹ at 5.45 eV.", "The cells' own indices are 2.192, 2.158, 2.275, 2.244, and those cells' mean density is 5.321 g/cm³."]}, "run_times": ["melt and quench on the learned potential PET-MAD-S 1.6 (with VASP's single points, to correct its pressure), 6 runs (99 atoms): 3,525 to 5,193 s each on 4 vCPUs (Intel Xeon).", "r²SCAN+rVV10 relaxation in VASP, 6 runs (99 atoms): 268 to 583 s each on 16 vCPUs (AMD EPYC, Intel Xeon).", "r²SCAN response to a field in VASP, 4 runs (99 atoms): 1,448 to 2,965 s each on 16 vCPUs (AMD EPYC).", "r²SCAN+rVV10 force constants in VASP, 4 runs (99 atoms): 513 to 1,031 s each on 16 vCPUs (AMD EPYC, Intel Xeon).", "r²SCAN+rVV10 elastic constants in VASP, 6 runs (99 atoms): 944 to 2,569 s each on 16 vCPUs (AMD EPYC, Intel Xeon).", "HSE06 levels in VASP, 4 runs (99 atoms): 163 to 235 s each on 16 vCPUs (AMD EPYC, Intel Xeon).", "r²SCAN optical spectrum in VASP, 4 runs (99 atoms): 522 to 876 s each on 16 vCPUs (AMD EPYC, Intel Xeon)."]}